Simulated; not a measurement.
{"formula": "Mg12Pd6Ga", "space_group": "R-3", "property": "relaxed structure and formation energy", "method": {"name": "r²SCAN", "program": "dft", "known_error": "On alloys and other crystals with few anions or none in our tests, it missed measured formation enthalpies by 0.05 eV per atom and volumes by 1.5% on average. Its competing phases and elements may have used any of our builds. Put on one zero, their energies agreed within 0.13 meV per atom in nine of ten, but about one magnetic run in fifty ended in another state."}, "notes": ["A learned potential took the relaxation's first steps, and DFT finished it. No distortion of lower symmetry was looked for, except any that an order of spins or orbitals brings, so the crystal may be unstable against one.", "The hull is built from a list of measured and predicted phases of these elements, in the same method. Most of those were relaxed by a learned potential and then loosely by DFT, which in a few left the potential's cell as it was.", "In our tests the cohesive energies of 22 transition metals missed by 0.4 eV per atom on average, and a compound carries its elements' errors in proportion.", "The states at the Fermi level are averaged over about 0.1 eV.", "A label such as Mg1 counts that element's sites, in the structure's order.", "The formation energy is relative to hcp Mg, fcc Pd (ferromagnetic in r²SCAN, unlike the real metal; the moments lower that metal by about 10 meV per Pd atom) and α-Ga.", "Our list of phases has no other structure of this formula, so none was compared."], "values": {"formation_energy_eV_per_atom": -0.454, "energy_above_hull_meV_per_atom": 76, "cohesive_energy_eV_per_atom": 2.98, "band_gap_eV": 0.0, "states_at_fermi_level_per_eV_per_atom": 0.38, "unenhanced_sommerfeld_coefficient_mJ_per_K2_per_mol_of_atoms": 0.89, "density_g_per_cm3": 4.88, "volume_Å3_per_atom": 17.91, "magnetic_order": "none", "dimensions_of_bonding": 3, "is_polar": false, "nearest_neighbours_Å": {"Mg–Pd": 2.73, "Pd–Ga": 2.78}, "neighbours": {"Mg1": "5 Pd at 2.73 to 3.22 Å, 6 Mg at 2.75 to 3.12 Å and 1 Ga at 2.78 Å", "Mg2": "4 Pd at 2.74 to 2.89 Å and 8 Mg at 2.93 to 3.34 Å", "Pd": "9 Mg at 2.73 to 3.22 Å, 1 Ga at 2.78 Å and 2 Pd at 2.93 Å [distorted icosahedron]", "Ga": "6 Pd at 2.78 Å and 6 Mg at 2.78 Å [icosahedron]"}, "lowest_mixture_of_other_formulas": [{"formula": "Mg5Pd2", "space_group": "P6_3/mmc", "share_of_atoms": 0.368, "formation_energy_eV_per_atom": -0.468, "structure_is_from": "the Materials Project"}, {"formula": "Mg2Pd", "space_group": "Fd-3m", "share_of_atoms": 0.316, "formation_energy_eV_per_atom": -0.528, "structure_is_from": "the Materials Project"}, {"formula": "Mg3Pd2Ga", "space_group": "Fd-3m", "share_of_atoms": 0.316, "formation_energy_eV_per_atom": -0.602, "structure_is_by_analogy": true}], "energy_above_that_mixture_meV_per_atom": 76}, "structure": {"cell": {"a": 9.796, "c": 12.284}, "sites": [["Mg", "18f", 0.0278, 0.1921, 0.8247], ["Mg", "18f", 0.0536, 0.8353, 0.4105], ["Pd", "18f", 0.0261, 0.4301, 0.7102], ["Ga", "3a", 0, 0, 0]], "relaxed_in": "r²SCAN", "before_relaxation": {"source": "a calculated one from the Alexandria database", "space_group": "R-3", "cell": {"a": 9.879, "c": 12.283}, "sites": [["Mg", "18f", 0.028, 0.1922, 0.8239], ["Mg", "18f", 0.0547, 0.8377, 0.4106], ["Pd", "18f", 0.024, 0.4297, 0.7096], ["Ga", "3a", 0, 0, 0]]}}, "notes_on_the_results": {"notes": ["No lower state came from starting with parallel spins."]}, "run_times": {"relaxation_and_ground_state": ["The learned potential PET-MAD, first guess at the structure, which DFT may not use (19 atoms): 18 s on 4 vCPUs (Intel Xeon).", "r²SCAN single point, 2 runs (19 atoms): 15 s (108 k-points, light settings) and 46 s (32 k-points, spin-polarised) on 4 vCPUs (Intel Xeon).", "r²SCAN single point, 3 runs (19 atoms): from 19 s (250 k-points) to 23 s (108 k-points, spin-polarised, light settings) on 16 vCPUs (Intel Xeon), summing to 64 s.", "r²SCAN relaxation (19 atoms, 108 k-points, 5 steps): 7 s on 16 vCPUs (Intel Xeon).", "r²SCAN single point with band energies (19 atoms, 128 k-points, bands at 136 k-points): 28 s on 16 vCPUs (Intel Xeon).", "Together these used 32 vCPU-minutes."]}}